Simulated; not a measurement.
{"material": "amorphous Si oxynitride with 15% N", "nominal_atomic_percent": {"N": 9.76, "O": 55.28, "Si": 34.96}, "how_its_cells_were_made": "The learned potential PET-MAD-S 1.6 cooled 6 melts of about 102 atoms (starting temperature 3900 to 4500 K) at 86 to 99 K/ps, with its pressure corrected to DFT's, to 45% of their starting temperature, and then to 300 K in a few ps. VASP, in r²SCAN+rVV10 without spin, then relaxed each glass's atoms and volume at 0 K. Springs kept the hot anions from pairing. So fast a quench leaves more disorder than a real glass has, and the composition may really crystallise or unmix.", "cell": "Number 1 of 6. One cell's values scatter about the glass's.", "atoms_in_the_cell": {"N": 10, "O": 55, "Si": 35}, "structure": {"method": "A learned potential's quench, last relaxed in r²SCAN+rVV10 by our DFT code.", "cubic_cell_side_angstrom": 11.184, "positions_angstrom": {"N": [[9.84, 6.31, 2.13], [9.71, 6.03, 6.31], [6.29, 3.57, 3.03], [7.08, 5.96, 4.51], [0.72, 5.0, 6.86], [4.88, 2.5, 9.09], [3.82, 0.55, 7.98], [8.59, 7.28, 10.98], [4.62, 5.12, 10.39], [7.52, 10.58, 5.73]], "O": [[7.69, 8.04, 2.16], [7.15, 3.71, 10.01], [4.67, 10.62, 5.73], [10.32, 5.98, 9.07], [1.9, 9.28, 10.97], [9.13, 1.93, 10.41], [5.91, 6.84, 8.71], [2.15, 2.12, 9.37], [8.0, 2.79, 1.24], [2.82, 3.13, 7.09], [5.43, 2.93, 0.54], [5.22, 7.47, 3.24], [4.17, 2.42, 3.0], [5.73, 9.13, 7.48], [7.51, 7.42, 6.68], [9.78, 3.71, 8.1], [9.16, 7.74, 4.43], [0.46, 1.25, 3.91], [9.43, 8.28, 8.48], [10.94, 3.65, 2.7], [0.44, 2.01, 0.04], [1.02, 7.52, 5.78], [0.16, 5.72, 4.16], [10.76, 9.56, 6.42], [4.51, 5.09, 4.28], [5.72, 7.27, 0.41], [2.71, 0.22, 2.97], [1.62, 3.5, 4.72], [2.36, 9.58, 6.73], [6.38, 0.84, 1.65], [9.03, 10.69, 8.11], [3.89, 4.84, 1.85], [10.74, 10.82, 10.88], [7.75, 10.05, 0.23], [2.4, 0.67, 5.58], [1.85, 2.63, 2.25], [1.15, 9.85, 4.41], [9.3, 4.62, 11.18], [5.06, 7.03, 6.0], [10.97, 8.08, 10.58], [2.34, 6.4, 0.24], [5.55, 9.66, 1.49], [3.08, 1.37, 0.56], [3.53, 8.23, 1.48], [5.67, 0.07, 10.33], [8.89, 1.68, 6.84], [9.78, 8.97, 1.8], [0.39, 9.79, 8.76], [8.91, 4.4, 3.79], [3.85, 7.82, 9.98], [6.49, 0.43, 7.79], [0.27, 2.38, 6.56], [7.44, 5.42, 1.7], [2.3, 3.89, 11.16], [10.83, 1.3, 8.74]], "Si": [[1.42, 3.51, 6.34], [2.82, 7.96, 0.07], [3.35, 2.2, 8.31], [0.16, 6.15, 5.7], [10.22, 2.23, 7.58], [5.1, 6.77, 10.13], [8.35, 6.73, 5.49], [4.63, 4.01, 3.06], [10.57, 1.18, 10.33], [0.85, 2.78, 3.47], [9.8, 7.34, 9.74], [5.52, 3.63, 10.25], [9.22, 7.79, 2.82], [6.01, 7.56, 7.24], [6.08, 10.35, 6.45], [8.13, 0.26, 6.99], [5.3, 0.81, 8.92], [8.75, 5.91, 0.85], [1.65, 0.18, 4.21], [3.06, 1.58, 2.18], [1.99, 2.34, 10.95], [8.42, 3.28, 10.94], [6.49, 2.47, 1.69], [5.13, 8.11, 1.73], [3.3, 10.91, 6.57], [10.35, 5.16, 7.68], [7.44, 4.82, 3.25], [10.28, 5.03, 3.17], [0.44, 9.54, 10.36], [5.42, 6.45, 4.51], [10.19, 9.59, 7.92], [3.28, 5.08, 0.36], [1.05, 9.12, 5.86], [6.31, 10.78, 0.61], [8.42, 8.72, 0.84]]}}, "density": {"method": "The volume that VASP's r²SCAN+rVV10 gave after the learned potential's quench.", "known_error": "It was 4% from the measured density (root mean square) in 45 oxide glasses and dense films.", "g_per_cm3": 2.38}, "thermal_conductivity": {"method": "Calculated by the harmonic theory of Allen and Feldman, in r²SCAN+rVV10 without spin, by our plane-wave PAW DFT code. That relaxed the cell's atoms again at its volume, to 0.003 eV/Å, and found its force constants by perturbation theory, at 500 eV and Γ. They were interpolated to 4×4×4 wavevectors, with the long-ranged forces of the Born charges. A mode's diffusivity sums its couplings to the others by the heat flux, and we gave that sum's delta function a Gaussian's standard deviation of 1.6 meV, which is four spacings of the lower half of the modes. The modes have Bose–Einstein statistics, and the structure is frozen at every temperature. Anharmonicity, the long free paths of sound waves, any electrons' heat and a film's interfaces are left out.", "known_error": "It usually reads low, and it failed its check on films. For about 55 bulk oxide glasses at room temperature, it gave a median 0.8 of the measured value, and 0.65 to 1.1 for eight in ten. About a quarter of those were measured as diffusivities, which we multiplied by our own heat capacities. For 19 oxide and nitride films the median was 0.8 too, but that range was 0.5 to 1.6, and it predicted the changes between one laboratory's films no better than assuming none. In–Zn and In–Ga–Zn oxides read 0.45 to 0.75, and no oxide of Hf or Zr could be checked. Other temperatures are nearly unchecked, and the cold values can be much lower still, as Si₃N₄'s was at 100 K.", "at_300_k_w_per_m_k": 0.869, "along_x_y_and_z_at_300_k_w_per_m_k": [0.797, 1.04, 0.765], "by_temperature_w_per_m_k": {"100 K": 0.392, "150 K": 0.568, "200 K": 0.696, "250 K": 0.793, "300 K": 0.869, "400 K": 0.976, "500 K": 1.04, "600 K": 1.09}}, "dielectric_response": {"method": "Perturbation theory in r²SCAN+rVV10 by our DFT code, on a shifted 2×2×2 mesh, with the ions' part from the harmonic modes at Γ. One soft mode can dominate that part in a cell.", "known_error": "These weren't themselves checked against measurements. In 356 oxide cells both constants were a median 2% above those of a method in VASP, whose static constant erred by about 25% against measured oxides. That one was 1.6 to 1.8 times too high for five of nine films with much La or Zr, and only 0.4 to 0.6 of the four highest measured constants, those of Nb₂O₅, SrTa₂O₆, LaLuO₃ and a bismuth borate.", "electronic_dielectric_constant": 2.39, "static_dielectric_constant": 4.28, "mean_born_charges_e": {"N": -1.9, "O": -1.64, "Si": 3.12}}, "run_times": ["r²SCAN+rVV10 relaxation, perturbation theory with a field and Allen–Feldman sums in our DFT code (100 atoms): 396 s on 16 vCPUs (AMD EPYC)."]}